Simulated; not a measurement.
{"formula": "BaAg2GeSe4", "space_group": "I222", "property": "orbital make-up of the electronic states", "method": {"name": "r²SCAN+rVV10, with Löwdin's projections of the states", "program": "our DFT code", "known_error": "In our tests on 61 crystals, our DFT code and VASP agreed within 0.05 eV on a centre and 1 point on a share nine times in ten, but another choice of orbitals often changes a share by 10 to 60% of itself, and typically moves a centre by 0.1 eV, or by 0.3 for an early metal's d and 0.7 for a metal's p."}, "notes": ["Our DFT code projects the states on free atoms' orbitals, made orthogonal by Löwdin's method, and our own script averages over energy, so counts and shares are approximate.", "A shell's centre is the mean energy of the middle 80% of its filled states, over all its element's atoms, and its marks are the means around their 10% and 90% points. Its count includes its share of the bonds, so a formally empty shell has one too.", "Energies are from the valence-band top, and states are counted down to −12 eV, or −17 for Ba 5p, Ge 4s, Ge 4p and Se 4p. A shell may have gaps between its marks, so its centre is a mean and needn't be a level. Weight in a distant band can pull a mark far out, and the centre too.", "The shares of the highest filled and the lowest empty state are means over any states that are degenerate with them. Those within 0.3 eV can differ, since a flatter band nearby can outweigh that state.", "The rest of the states lies in shells that aren't named, such as most elements' outer s, or in no orbital, as between the atoms. Most metals' empty p shells aren't projected on, so their neighbours' counts and shares take in part of that weight.", "The empty d shell of Ba is projected on for the shares, and not for the counts.", "The d shell of Ba is wide enough to take in part of the neighbours' states, so its weight in the filled states can be too high.", "These states are calculated without spin–orbit coupling, which would split Ba 5p and Se 4p.", "The remaining notes are on the crystal's structure and ground state.", "r²SCAN+rVV10 puts Cu's and Ag's filled d levels too high, so such a compound's gap is typically 0.6 to 1.1 eV too narrow, and can close."], "values": {"filled_shells": {"Ag 4d": {"electrons_per_atom": 9.8, "centre_eV": -4.44, "lower_mark_eV": -5.4, "upper_mark_eV": -2.9}, "Ba 5p": {"electrons_per_atom": 6.0, "centre_eV": -13.79, "lower_mark_eV": -14.4, "upper_mark_eV": -13.2}, "Ge 4s": {"electrons_per_atom": 1.3, "centre_eV": -10.79, "lower_mark_eV": -15.2, "upper_mark_eV": -8.0}, "Ge 4p": {"electrons_per_atom": 2.3, "centre_eV": null, "lower_mark_eV": null, "upper_mark_eV": -3.4}, "Se 4p": {"electrons_per_atom": 4.8, "centre_eV": -3.55, "lower_mark_eV": -6.2, "upper_mark_eV": -1.7}}, "shares_within_0.3_eV_of_the_valence_band_top_percent": {"Se 4p": 70, "Ag 4d": 24, "Ge 4p": 1, "the rest": 5}, "shares_within_0.3_eV_of_the_conduction_band_bottom_percent": {"Se 4p": 36, "Ge 4s": 25, "Ba 5d": 18, "Ag 4d": 4, "the rest": 17}, "shares_of_the_highest_filled_state_percent": {"Se 4p": 73, "Ag 4d": 24, "the rest": 3}, "shares_of_the_lowest_empty_state_percent": {"Se 4p": 35, "Ge 4s": 28, "Ba 5d": 24, "Ag 4d": 4, "the rest": 9}}, "structure": {"cell": {"a": 7.049, "b": 7.289, "c": 8.21}, "sites": [["Ag", "4i", 0, 0, 0.3148], ["Ba", "2b", 0.5, 0, 0], ["Ge", "2d", 0, 0.5, 0], ["Se", "8k", 0.1928, 0.3083, 0.8376]], "relaxed_in": "r²SCAN+rVV10", "starting_structure": "a measured one from the Crystallography Open Database"}, "ground_state": {"method": "r²SCAN+rVV10", "program": "our DFT code", "energy_above_hull_meV_per_atom": 0, "magnetic_order": "none"}, "notes_on_the_results": {"notes": ["Part of Ge 4p lies far down, among the s bands, which pull its lower mark down to −14.1 eV, and can pull its centre too, which comes out at −6.88 eV, so neither is given as a value.", "The highest energy at which Ba 5p holds most of the states is −13.08 eV, and the next band begins 4.00 eV above that."]}, "run_times": {"this_property": ["Our DFT code, r²SCAN+rVV10 single point with density of states, 2 runs (8 atoms, 6×6×6 k-mesh, 11×11×11 k-mesh for the density of states): 30 to 41 s each on 16 vCPUs.", "Of these, the runs added for the analysis of the shells used 8.0 vCPU-minutes.", "Of these, the runs added for the analysis of the band edges used 11 vCPU-minutes."]}}